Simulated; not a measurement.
{"formula": "GaAl3Sb4", "space_group": "P-43m", "property": "a calculation that gave no result", "of": {"calculation": "a search for hops in a learned potential", "settings": {"ion": "Sb", "by": "interstitial"}}, "method": {"name": "a search for hops in a learned potential, for the crystal as relaxed in r²SCAN+rVV10", "program": "UPET 0.3.1, and the DFT code"}, "notes": ["The remaining notes are on the crystal's structure and ground state.", "Without spin–orbit coupling, a narrow gap in r²SCAN+rVV10 of a compound of Sb, Te, Hg or Tl can be too wide as well as too narrow.", "With spin–orbit coupling a gap in r²SCAN+rVV10 is usually too narrow, so it needn't be nearer the real one than the gap without."], "structure": {"cell": {"a": 6.146}, "sites": [["Ga", "1a", 0, 0, 0], ["Al", "3c", 0, 0.5, 0.5], ["Sb", "4e", 0.2494, 0.2494, 0.2494]], "relaxed_in": "r²SCAN+rVV10", "starting_structure": "an ordered model of a disordered alloy, made by putting other elements into a structure from the Materials Project or the Crystallography Open Database and relaxing it with the learned potential PET-OMat"}, "ground_state": {"method": "r²SCAN+rVV10", "program": "dft", "energy_above_hull_meV_per_atom": 2, "magnetic_order": "none"}, "notes_on_the_results": {"notes": ["No barrier is given for interstitial Sb, since the learned potential PET-MAD lets the extra Sb bond to another, as a neutral atom would and an ion wouldn't, so it may have missed the ion's own hops. So DFT had no sound path to calculate. The search ran in the learned potential PET-MAD, in a supercell of 64 atoms that repeats every 12.3 Å, with the crystal's lattice held. The interstitial and its saddles were then relaxed again in a cell of 256 atoms (21.3 Å), whose energies are given. The potential has no notion of charge. The interstitial can rest in several forms. Form A is a pair of Sb atoms 2.77 Å apart that share one Sb site. Form B, which is 0.23 eV higher, is at (0.25, 0.25, 0.75), with 3 Al at 2.81 Å and 1 Ga at 2.87 Å. Form C, which is 0.30 eV higher, is at (0.50, 0.50, 0.50), with 4 Sb at 2.91 Å and 6 Al at 3.09 Å. Form D, which is 0.32 eV higher, is a pair of Sb atoms 2.74 Å apart that share one Sb site. Energies are counted from the interstitial's lowest form. The interstitial's lowest hops are one from form A to form B, in which 2 atoms move together, by 2.37 and 1.51 Å, with its saddle at 0.36 eV; one from form A to form B, in which 2 atoms move together, by 2.84 and 1.50 Å, at 0.44 eV; one from form A to form B, in which 2 atoms move together, by 2.40 and 1.50 Å, at 0.44 eV; one from form A to form A, in which 3 atoms move together, by 1.55, 1.51 and 1.51 Å, at 0.46 eV; one from form A to form C, in which 2 atoms move together, by 1.50 and 1.23 Å, at 0.51 eV. Of 26 candidate hops, 18 were followed to a saddle. As the potential relaxes them, without DFT, the hops that it followed to a saddle cross the crystal in all three directions at 0.44 eV. That figure doesn't count as a value. Every barrier, place, length and energy here, but the perfect crystal's, comes from structures that the learned potential relaxed and DFT didn't. In the supercell the potential has 0.44 eV for the saddle that limits its own easiest path, and on the same structures, with no atom moved, a second potential, PET-OMat, has 0.25 eV."]}, "run_times": {"this_calculation": ["The learned potential PET-MAD, relaxations and nudged elastic bands for an interstitial's hops (65 atoms, at least 18 paths, minima and saddles relaxed again with 257 atoms): 32 min on 16 vCPUs (AMD EPYC)."]}}